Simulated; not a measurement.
{"formula": "CaSb4O4(SO4)2(OH)2·2H2O", "space_group": "C2/c", "property": "Bader charges", "method": {"name": "r²SCAN+rVV10, with Bader's analysis of the density", "program": "our DFT code", "known_error": "In our tests on over 100 crystals, our DFT code's and VASP's mean charges of an element differed by 0.01 e in the median, and by about 0.3 e at most, in perchlorates, where our DFT code's match a calculation with all the electrons."}, "notes": ["Sites are numbered by element in the order of the structure's list, and are given only where an element's atoms differ by 0.05 e or more.", "A Bader charge is not an oxidation state: in a salt it's usually smaller, and in an alloy it also counts how the atoms share the space.", "Our own script averages the atoms' charges, and gives any maximum of the density on a bond between two like atoms of a non-metal or metalloid to those atoms.", "The values leave out spin–orbit coupling.", "The remaining notes are on the crystal's structure and ground state.", "The gap in r²SCAN+rVV10 is typically 20 to 30% too narrow, by our tests."], "values": {"mean_charges_e": {"Ca": 1.67, "Sb": 2.02, "H": 0.65, "S": 4.06, "O": -1.36}, "charges_of_unlike_sites_e": {"O1": -1.43, "O2": -1.27, "O3": -1.43, "O4": -1.44, "O5": -1.43, "O6": -1.29, "O7": -1.29, "O8": -1.3}, "mean_basin_volumes_Å3": {"Ca": 11.5, "Sb": 19.2, "H": 1.6, "S": 3.6, "O": 14.8}}, "structure": {"cell": {"a": 24.43, "b": 5.539, "c": 10.154, "beta": 95.03}, "sites": [["Ca", "4e", 0, 0.1894, 0.25], ["Sb", "8f", 0.1838, 0.05, 0.238], ["Sb", "8f", 0.2068, 0.5012, 0.4909], ["H", "8f", 0.0522, 0.4068, 0.6058], ["H", "8f", 0.0545, 0.3421, 0.7577], ["H", "8f", 0.1199, 0.422, 0.2188], ["S", "8f", 0.0788, 0.0194, 0.4779], ["O", "8f", 0.0468, 0.1364, 0.8813], ["O", "8f", 0.0557, 0.4764, 0.6951], ["O", "8f", 0.06, 0.2711, 0.4511], ["O", "8f", 0.0712, 0.0501, 0.1153], ["O", "8f", 0.1389, -0.0013, 0.9609], ["O", "8f", 0.1601, 0.3901, 0.2332], ["O", "8f", 0.2379, 0.1797, 0.3848], ["O", "8f", 0.2385, 0.1818, 0.1113]], "relaxed_in": "r²SCAN+rVV10", "starting_structure": "a measured one from the Crystallography Open Database"}, "ground_state": {"method": "r²SCAN+rVV10", "program": "our DFT code", "energy_above_hull_meV_per_atom": 0, "magnetic_order": "none"}, "run_times": {"this_property": ["Our DFT code, r²SCAN+rVV10 single point with Bader charges (58 atoms, 60 k-points): 46 s on 16 vCPUs (AMD EPYC)."]}}